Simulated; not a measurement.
{"material": "amorphous DyInO₃ on Si", "family": "amorphous insulators on silicon, germanium and other cubic channels", "design": {"channel": "Si", "host": "In", "guest": "Dy", "share": 0.5, "nitrogen": 0}, "what": "one periodic stack of amorphous DyInO₃ and Si(001), with two interfaces", "formula": "Dy23In23O85Si88", "method": "A stack is periodic, with two abrupt interfaces on Si(001), and has no native oxide, interlayer, hydrogen or fixed charge. The insulator has just enough extra anions to take the electrons of the faces' cut bonds. The insulator was melted and quenched between the faces by the learned potential PET-MAD, with every mass set to 25 u, under restraints that keep the channel whole, its back bonds free of anions, the anions apart and the film unpolarised. Then r²SCAN relaxed it for up to about eight steps at one k-point, with the channel's inner planes held, and lined up the two sides by the potentials at their atoms. The insulator's edges are medians over 6 cells of the glass alone, which PET-MAD quenched and r²SCAN relaxed. They are from PBE0 with 1/ε∞ of exact exchange, in one snapshot of PET-MAD's zero-point and 300 K vibrations. The channel's edges are HSE06's at r²SCAN's lattice, with the valence edge raised as spin–orbit coupling raises r²SCAN's. The code is our DFT code, but for the channel's lattice and spin–orbit shift and the glass's ε∞, which are VASP's.", "check_against_measurements": {"summary": "This method failed its check, against internal photoemission from one group on 12 channels and photoemission from seven groups on silicon. Between channels, a change in the insulator's conduction edge over the channel's valence edge was 0.68 eV off (root mean square), where 0.5 was allowed and predicting no change gives 0.70. A change of insulator was 0.69 eV off for electrons, against 0.64, and 0.87 for holes, against 0.92. Without silica, both were about twice as far off as predicting no change. Against internal photoemission, the conduction edges of insulators other than silica lay 0.5 eV too low on silicon, on average, and 0.5 eV too high on germanium. Barriers for holes were 0.7 eV too high on average, and Al₂O₃'s and HfO₂'s on silicon 0.9 to 2.3 eV too high. Nine of the alloy channels weren't compared, SiGe among them. The channel's gap, which the barrier for electrons subtracts, is unchecked, as are the density, the permittivity and the bonds.", "properties": {}}, "known_limit": "Where our DFT code holds a lanthanide's 4f shell in the core, it uses pslibrary's PAW files with an added f projector. That projector was set by agreement with VASP, so a repeat in VASP isn't wholly independent.", "caveats": ["The potential feels no long-range field, and it sets where the ions near the interface end up, and so the interface's dipole. Melting eight pairs again in r²SCAN moved their mean barriers by up to 0.7 eV, and the standard errors leave that out.", "A stack has a gap if r²SCAN gives it over 0.3 eV at its one k-point. The others are averaged in, and the mean is unsound if they are the majority.", "The learned potential treated Dy as Y. DFT has Dy with its 4f shell in the core, so the edges leave out any 4f levels.", "By our own rule, a cell is partly crystallised if its cations' strongest Bragg peak is over half a perfect crystal's. Glassy ones have 0.15 to 0.4 of it, and some lie between.", "The hybrid's gaps of these glasses can miss those of real films by about 2 eV either way. Silica's is 9.9 eV against a measured 8.9 (Afanas'ev and Stesmans, 2000)."], "against_photoemission": "This very pair wasn't compared. This design may miss by another amount.", "this_stack": {"electron_barrier_ev": 0.019, "hole_barrier_ev": 2.7, "r2scan_gap_at_one_k_point_ev": 0.267}, "mean_of_all_stacks": {"electron_barrier_ev": -0.153, "hole_barrier_ev": 2.871, "percent_with_a_gap": 60.0}, "partly_crystallised": false, "strongest_bragg_peak_of_the_cations": 0.243, "mean_atom_of_the_channel_faces": {"bonds_to_insulator_anions": 2.062, "bonds_to_insulator_cations": 0.0, "bonds_along_the_face": 0.0, "share_with_under_four_bonds": 0.0}, "largest_force_left_ev_angstrom": 0.045, "quench_ps": 13.8, "structure_from_learned_potential": {"lattice_angstrom": [[10.88, 0.0, 0.0], [0.0, 10.88, 0.0], [0.0, 0.0, 32.322]], "sites_fractional": [["Si", 0.9682, 0.9909, 0.4278], ["Si", 0.2656, 0.2637, 0.416], ["Si", 0.0295, 0.5069, 0.4196], ["Si", 0.2329, 0.7191, 0.4254], ["Si", 0.5151, 0.0221, 0.4283], ["Si", 0.723, 0.2334, 0.4214], ["Si", 0.4689, 0.4726, 0.4218], ["Si", 0.7581, 0.7787, 0.4274], ["Si", 0.1304, 0.3759, 0.3737], ["Si", 0.3786, 0.1193, 0.379], ["Si", 0.1227, 0.8768, 0.3864], ["Si", 0.3702, 0.6206, 0.3783], ["Si", 0.6181, 0.3746, 0.3788], ["Si", 0.8722, 0.1283, 0.3803], ["Si", 0.6179, 0.877, 0.3821], ["Si", 0.8702, 0.624, 0.3853], ["Si", 0.9981, 0.2481, 0.3367], ["Si", 0.2463, 0.9955, 0.3394], ["Si", 0.9979, 0.7509, 0.3407], ["Si", 0.2523, 0.502, 0.3338], ["Si", 0.4991, 0.2472, 0.3362], ["Si", 0.7476, 0.9991, 0.3381], ["Si", 0.499, 0.749, 0.3384], ["Si", 0.7492, 0.5018, 0.3391], ["Si", 0.125, 0.125, 0.2945], ["Si", 0.375, 0.375, 0.2945], ["Si", 0.125, 0.625, 0.2945], ["Si", 0.375, 0.875, 0.2945], ["Si", 0.625, 0.125, 0.2945], ["Si", 0.875, 0.375, 0.2945], ["Si", 0.625, 0.625, 0.2945], ["Si", 0.875, 0.875, 0.2945], ["Si", 0.0, 0.0, 0.2524], ["Si", 0.25, 0.25, 0.2524], ["Si", 0.0, 0.5, 0.2524], ["Si", 0.25, 0.75, 0.2524], ["Si", 0.5, 0.0, 0.2524], ["Si", 0.75, 0.25, 0.2524], ["Si", 0.5, 0.5, 0.2524], ["Si", 0.75, 0.75, 0.2524], ["Si", 0.125, 0.375, 0.2104], ["Si", 0.375, 0.125, 0.2104], ["Si", 0.125, 0.875, 0.2104], ["Si", 0.375, 0.625, 0.2104], ["Si", 0.625, 0.375, 0.2104], ["Si", 0.875, 0.125, 0.2104], ["Si", 0.625, 0.875, 0.2104], ["Si", 0.875, 0.625, 0.2104], ["Si", 0.0, 0.25, 0.1683], ["Si", 0.25, 0.0, 0.1683], ["Si", 0.0, 0.75, 0.1683], ["Si", 0.25, 0.5, 0.1683], ["Si", 0.5, 0.25, 0.1683], ["Si", 0.75, 0.0, 0.1683], ["Si", 0.5, 0.75, 0.1683], ["Si", 0.75, 0.5, 0.1683], ["Si", 0.125, 0.125, 0.1262], ["Si", 0.375, 0.375, 0.1262], ["Si", 0.125, 0.625, 0.1262], ["Si", 0.375, 0.875, 0.1262], ["Si", 0.625, 0.125, 0.1262], ["Si", 0.875, 0.375, 0.1262], ["Si", 0.625, 0.625, 0.1262], ["Si", 0.875, 0.875, 0.1262], ["Si", 0.0049, 0.9969, 0.0836], ["Si", 0.2491, 0.2507, 0.0827], ["Si", 0.0036, 0.4988, 0.082], ["Si", 0.2478, 0.754, 0.0832], ["Si", 0.4989, 0.0013, 0.0813], ["Si", 0.7498, 0.2509, 0.0847], ["Si", 0.5011, 0.4996, 0.0864], ["Si", 0.7524, 0.7513, 0.0822], ["Si", 0.126, 0.3739, 0.0375], ["Si", 0.3748, 0.1305, 0.0386], ["Si", 0.1234, 0.8719, 0.0386], ["Si", 0.3787, 0.6237, 0.0449], ["Si", 0.6236, 0.3768, 0.0441], ["Si", 0.8811, 0.1318, 0.0438], ["Si", 0.626, 0.8771, 0.0382], ["Si", 0.8848, 0.6278, 0.0396], ["Si", 0.0165, 0.2277, 0.9951], ["Si", 0.2294, 0.024, 0.9964], ["Si", 0.9626, 0.7622, 0.9851], ["Si", 0.2792, 0.484, 0.0008], ["Si", 0.4856, 0.2786, 0.9981], ["Si", 0.7756, 0.9954, 0.0013], ["Si", 0.5241, 0.7163, 0.0011], ["Si", 0.7352, 0.5149, 0.0029], ["Dy", 0.6933, 0.0982, 0.8459], ["O", 0.3055, 0.7468, 0.4669], ["In", 0.75, 0.2509, 0.9459], ["O", 0.4631, 0.7407, 0.9557], ["Dy", 0.9376, 0.4084, 0.5914], ["O", 0.8604, 0.7072, 0.9491], ["O", 0.2877, 0.982, 0.9526], ["O", 0.3654, 0.366, 0.4334], ["O", 0.9926, 0.2491, 0.8078], ["O", 0.6081, 0.6444, 0.5496], ["O", 0.404, 0.2854, 0.7736], ["Dy", 0.8945, 0.1127, 0.6578], ["O", 0.1672, 0.7453, 0.7998], ["Dy", 0.636, 0.8909, 0.5279], ["O", 0.3174, 0.5162, 0.543], ["O", 0.1225, 0.6179, 0.434], ["O", 0.1521, 0.413, 0.6025], ["In", 0.6078, 0.9868, 0.6626], ["In", 0.6494, 0.5249, 0.6001], ["O", 0.9103, 0.5145, 0.7676], ["O", 0.0638, 0.7993, 0.9493], ["In", 0.2695, 0.4425, 0.7364], ["O", 0.7016, 0.6025, 0.8801], ["O", 0.8363, 0.5908, 0.5957], ["In", 0.5686, 0.7616, 0.9011], ["O", 0.7836, 0.9374, 0.6794], ["Dy", 0.7409, 0.7656, 0.8275], ["O", 0.7421, 0.962, 0.8008], ["O", 0.1962, 0.9001, 0.8717], ["O", 0.826, 0.8125, 0.5458], ["O", 0.7789, 0.4461, 0.9597], ["O", 0.0917, 0.7309, 0.6084], ["O", 0.4565, 0.867, 0.6694], ["O", 0.6382, 0.6165, 0.6615], ["O", 0.5173, 0.5354, 0.4629], ["O", 0.5106, 0.4001, 0.6112], ["O", 0.3057, 0.9668, 0.6024], ["O", 0.9795, 0.0523, 0.4738], ["O", 0.9526, 0.3025, 0.6462], ["Dy", 0.4311, 0.6463, 0.5101], ["O", 0.1549, 0.2923, 0.7213], ["O", 0.3317, 0.2333, 0.6431], ["O", 0.2507, 0.2087, 0.5342], ["O", 0.4462, 0.4301, 0.7057], ["In", 0.3303, 0.7703, 0.8386], ["O", 0.0238, 0.9439, 0.772], ["O", 0.6856, 0.2757, 0.8015], ["O", 0.2007, 0.2981, 0.8855], ["O", 0.7605, 0.0535, 0.9543], ["In", 0.2135, 0.5928, 0.5893], ["O", 0.1897, 0.8373, 0.6868], ["O", 0.8699, 0.878, 0.4354], ["O", 0.7557, 0.285, 0.4658], ["Dy", 0.8842, 0.9082, 0.9161], ["O", 0.6346, 0.8826, 0.6034], ["O", 0.5273, 0.7119, 0.8382], ["O", 0.2121, 0.5386, 0.682], ["O", 0.2084, 0.4606, 0.7975], ["In", 0.0487, 0.8988, 0.8328], ["O", 0.709, 0.7466, 0.7568], ["O", 0.904, 0.1328, 0.7281], ["In", 0.5656, 0.3684, 0.7556], ["O", 0.4337, 0.4047, 0.8663], ["In", 0.0909, 0.6818, 0.6732], ["Dy", 0.9918, 0.2561, 0.8744], ["Dy", 0.8177, 0.7877, 0.621], ["Dy", 0.5227, 0.2814, 0.6648], ["O", 0.7092, 0.8837, 0.8841], ["O", 0.6306, 0.616, 0.9895], ["O", 0.6278, 0.1205, 0.4288], ["Dy", 0.1031, 0.1334, 0.7625], ["In", 0.4459, 0.8299, 0.6044], ["O", 0.9498, 0.2572, 0.9507], ["In", 0.2472, 0.8271, 0.7472], ["In", 0.8628, 0.5572, 0.9114], ["O", 0.1082, 0.0875, 0.6537], ["O", 0.9067, 0.6983, 0.6828], ["O", 0.7452, 0.059, 0.5359], ["In", 0.9198, 0.9811, 0.5368], ["O", 0.3684, 0.6589, 0.739], ["O", 0.4811, 0.9909, 0.4755], ["O", 0.1217, 0.125, 0.9844], ["Dy", 0.3322, 0.0511, 0.8821], ["Dy", 0.7736, 0.5875, 0.7174], ["O", 0.2634, 0.0268, 0.7382], ["O", 0.76, 0.2742, 0.8823], ["In", 0.1466, 0.2927, 0.6568], ["Dy", 0.2576, 0.7797, 0.9317], ["Dy", 0.8556, 0.3123, 0.7623], ["O", 0.6086, 0.5265, 0.788], ["O", 0.4409, 0.8415, 0.54], ["Dy", 0.6247, 0.4316, 0.8496], ["O", 0.4067, 0.8673, 0.7853], ["O", 0.8853, 0.8952, 0.9897], ["Dy", 0.3465, 0.3257, 0.5755], ["O", 0.9238, 0.963, 0.607], ["O", 0.9987, 0.4136, 0.4563], ["In", 0.5222, 0.7022, 0.773], ["O", 0.1951, 0.1821, 0.4493], ["O", 0.2372, 0.5559, 0.9586], ["O", 0.9317, 0.7485, 0.8473], ["O", 0.6953, 0.758, 0.4726], ["In", 0.8513, 0.4094, 0.4979], ["O", 0.255, 0.6397, 0.8797], ["O", 0.9795, 0.4695, 0.8726], ["O", 0.2514, 0.1228, 0.8185], ["In", 0.6611, 0.1951, 0.571], ["Dy", 0.3409, 0.0308, 0.5325], ["In", 0.2846, 0.4652, 0.9033], ["Dy", 0.8412, 0.9369, 0.7443], ["In", 0.0906, 0.2002, 0.5015], ["O", 0.7134, 0.3803, 0.7149], ["Dy", 0.308, 0.0318, 0.6716], ["O", 0.9666, 0.2974, 0.5353], ["O", 0.744, 0.3655, 0.5702], ["O", 0.9471, 0.0413, 0.8716], ["In", 0.2984, 0.3127, 0.8272], ["In", 0.7875, 0.6376, 0.5227], ["O", 0.3724, 0.6599, 0.615], ["Dy", 0.4234, 0.0767, 0.776], ["O", 0.4128, 0.8681, 0.8899], ["O", 0.4976, 0.1052, 0.7038], ["O", 0.6811, 0.1571, 0.6367], ["O", 0.4793, 0.156, 0.5609], ["Dy", 0.046, 0.5727, 0.8157], ["O", 0.3802, 0.3812, 0.9825], ["O", 0.5629, 0.2357, 0.9582], ["O", 0.108, 0.9992, 0.5433], ["Dy", 0.4356, 0.6189, 0.6756], ["O", 0.4968, 0.0932, 0.8435], ["In", 0.1159, 0.9382, 0.606]]}, "structure_after_r2scan": {"lattice_angstrom": [[10.88, 0.0, 0.0], [0.0, 10.88, 0.0], [0.0, 0.0, 32.322]], "sites_fractional": [["Si", 0.9679, 0.9881, 0.428], ["Si", 0.2639, 0.2646, 0.4177], ["Si", 0.0292, 0.5079, 0.419], ["Si", 0.2337, 0.7178, 0.4257], ["Si", 0.5114, 0.0225, 0.4288], ["Si", 0.7214, 0.2317, 0.4222], ["Si", 0.4697, 0.472, 0.4219], ["Si", 0.7579, 0.7762, 0.4275], ["Si", 0.1296, 0.3744, 0.3737], ["Si", 0.3759, 0.1197, 0.3791], ["Si", 0.1237, 0.8763, 0.3862], ["Si", 0.3715, 0.6206, 0.3782], ["Si", 0.6192, 0.3749, 0.3787], ["Si", 0.8722, 0.1277, 0.3806], ["Si", 0.616, 0.876, 0.3825], ["Si", 0.8696, 0.6246, 0.3844], ["Si", 0.9975, 0.2474, 0.3368], ["Si", 0.246, 0.9956, 0.3392], ["Si", 0.9984, 0.7511, 0.3409], ["Si", 0.252, 0.5012, 0.3347], ["Si", 0.4985, 0.2468, 0.3371], ["Si", 0.7467, 0.9986, 0.339], ["Si", 0.4989, 0.7489, 0.3383], ["Si", 0.7494, 0.5014, 0.3388], ["Si", 0.125, 0.125, 0.2945], ["Si", 0.375, 0.375, 0.2945], ["Si", 0.125, 0.625, 0.2945], ["Si", 0.375, 0.875, 0.2945], ["Si", 0.625, 0.125, 0.2945], ["Si", 0.875, 0.375, 0.2945], ["Si", 0.625, 0.625, 0.2945], ["Si", 0.875, 0.875, 0.2945], ["Si", 0.0, 0.0, 0.2524], ["Si", 0.25, 0.25, 0.2524], ["Si", 0.0, 0.5, 0.2524], ["Si", 0.25, 0.75, 0.2524], ["Si", 0.5, 0.0, 0.2524], ["Si", 0.75, 0.25, 0.2524], ["Si", 0.5, 0.5, 0.2524], ["Si", 0.75, 0.75, 0.2524], ["Si", 0.125, 0.375, 0.2104], ["Si", 0.375, 0.125, 0.2104], ["Si", 0.125, 0.875, 0.2104], ["Si", 0.375, 0.625, 0.2104], ["Si", 0.625, 0.375, 0.2104], ["Si", 0.875, 0.125, 0.2104], ["Si", 0.625, 0.875, 0.2104], ["Si", 0.875, 0.625, 0.2104], ["Si", 0.0, 0.25, 0.1683], ["Si", 0.25, 0.0, 0.1683], ["Si", 0.0, 0.75, 0.1683], ["Si", 0.25, 0.5, 0.1683], ["Si", 0.5, 0.25, 0.1683], ["Si", 0.75, 0.0, 0.1683], ["Si", 0.5, 0.75, 0.1683], ["Si", 0.75, 0.5, 0.1683], ["Si", 0.125, 0.125, 0.1262], ["Si", 0.375, 0.375, 0.1262], ["Si", 0.125, 0.625, 0.1262], ["Si", 0.375, 0.875, 0.1262], ["Si", 0.625, 0.125, 0.1262], ["Si", 0.875, 0.375, 0.1262], ["Si", 0.625, 0.625, 0.1262], ["Si", 0.875, 0.875, 0.1262], ["Si", 0.0061, 0.995, 0.0834], ["Si", 0.2491, 0.2499, 0.0826], ["Si", 0.002, 0.4991, 0.0821], ["Si", 0.2474, 0.7541, 0.0833], ["Si", 0.4984, 0.0012, 0.0817], ["Si", 0.7495, 0.2511, 0.0849], ["Si", 0.5008, 0.4999, 0.0866], ["Si", 0.7524, 0.7501, 0.0822], ["Si", 0.1235, 0.3725, 0.0378], ["Si", 0.3739, 0.1283, 0.0384], ["Si", 0.1228, 0.8677, 0.037], ["Si", 0.3769, 0.6231, 0.0452], ["Si", 0.6219, 0.3756, 0.0445], ["Si", 0.8797, 0.1303, 0.0445], ["Si", 0.6237, 0.875, 0.0386], ["Si", 0.8816, 0.6253, 0.0389], ["Si", 0.0153, 0.2235, 0.9958], ["Si", 0.2296, 0.0217, 0.9964], ["Si", 0.9677, 0.7635, 0.9869], ["Si", 0.2773, 0.4829, 0.0017], ["Si", 0.484, 0.2781, 0.9993], ["Si", 0.7741, 0.993, 0.0027], ["Si", 0.5221, 0.7144, 0.0013], ["Si", 0.7317, 0.5132, 0.0033], ["Dy", 0.6963, 0.0884, 0.8468], ["O", 0.3054, 0.7442, 0.4676], ["In", 0.748, 0.2486, 0.9471], ["O", 0.4602, 0.7405, 0.956], ["Dy", 0.9396, 0.4039, 0.5916], ["O", 0.8616, 0.7077, 0.9492], ["O", 0.286, 0.9802, 0.9518], ["O", 0.3652, 0.3673, 0.4332], ["O", 0.9909, 0.2441, 0.8079], ["O", 0.6153, 0.6467, 0.5491], ["O", 0.4025, 0.2782, 0.7766], ["Dy", 0.9059, 0.1089, 0.6586], ["O", 0.1672, 0.7345, 0.7976], ["Dy", 0.6434, 0.8755, 0.5314], ["O", 0.3296, 0.5192, 0.5431], ["O", 0.1231, 0.6174, 0.4337], ["O", 0.1526, 0.4195, 0.6002], ["In", 0.6163, 0.988, 0.6635], ["In", 0.6528, 0.5272, 0.6003], ["O", 0.9093, 0.5028, 0.7656], ["O", 0.0608, 0.8046, 0.9481], ["In", 0.2733, 0.4303, 0.7384], ["O", 0.6941, 0.5961, 0.8807], ["O", 0.8398, 0.5864, 0.595], ["In", 0.5649, 0.7534, 0.9005], ["O", 0.7904, 0.9321, 0.6796], ["Dy", 0.7353, 0.7604, 0.8266], ["O", 0.7391, 0.9544, 0.7999], ["O", 0.1941, 0.8929, 0.8707], ["O", 0.8364, 0.8036, 0.5469], ["O", 0.7767, 0.4442, 0.96], ["O", 0.0911, 0.7305, 0.6065], ["O", 0.4557, 0.8902, 0.6692], ["O", 0.6427, 0.6167, 0.662], ["O", 0.5211, 0.5348, 0.4627], ["O", 0.4998, 0.4284, 0.6196], ["O", 0.3102, 0.9724, 0.6026], ["O", 0.9816, 0.0448, 0.4744], ["O", 0.9576, 0.302, 0.6469], ["Dy", 0.4378, 0.6496, 0.5092], ["O", 0.1609, 0.2792, 0.722], ["O", 0.3377, 0.2414, 0.6435], ["O", 0.2556, 0.2115, 0.5374], ["O", 0.4476, 0.4132, 0.7081], ["In", 0.3271, 0.7631, 0.8372], ["O", 0.0246, 0.9399, 0.7731], ["O", 0.6894, 0.264, 0.8017], ["O", 0.1902, 0.3035, 0.8855], ["O", 0.7571, 0.0496, 0.9553], ["In", 0.2138, 0.5982, 0.5849], ["O", 0.1798, 0.8321, 0.6863], ["O", 0.869, 0.8761, 0.4342], ["O", 0.7516, 0.279, 0.4675], ["Dy", 0.8774, 0.9067, 0.9187], ["O", 0.6402, 0.8746, 0.6046], ["O", 0.5266, 0.7093, 0.8362], ["O", 0.2043, 0.5131, 0.6818], ["O", 0.2062, 0.4535, 0.798], ["In", 0.0428, 0.8899, 0.8337], ["O", 0.7103, 0.735, 0.7563], ["O", 0.9075, 0.1256, 0.7283], ["In", 0.5667, 0.3546, 0.7575], ["O", 0.4329, 0.3964, 0.8685], ["In", 0.0981, 0.6701, 0.6707], ["Dy", 0.9857, 0.2551, 0.8746], ["Dy", 0.8256, 0.7834, 0.6223], ["Dy", 0.5404, 0.2813, 0.6656], ["O", 0.7065, 0.877, 0.8839], ["O", 0.6275, 0.6137, 0.9887], ["O", 0.6234, 0.121, 0.4276], ["Dy", 0.1065, 0.1266, 0.7644], ["In", 0.4458, 0.8311, 0.6071], ["O", 0.9474, 0.2527, 0.9514], ["In", 0.25, 0.8198, 0.7448], ["In", 0.8591, 0.5586, 0.9118], ["O", 0.1136, 0.0889, 0.6529], ["O", 0.912, 0.6845, 0.6809], ["O", 0.748, 0.0472, 0.5367], ["In", 0.9248, 0.9726, 0.5374], ["O", 0.3742, 0.6489, 0.7337], ["O", 0.4756, 0.9946, 0.476], ["O", 0.1203, 0.1214, 0.9846], ["Dy", 0.3327, 0.041, 0.882], ["Dy", 0.7769, 0.5803, 0.7164], ["O", 0.2667, 0.0213, 0.738], ["O", 0.7575, 0.267, 0.883], ["In", 0.152, 0.3085, 0.6582], ["Dy", 0.2544, 0.7767, 0.9316], ["Dy", 0.8553, 0.3028, 0.7618], ["O", 0.6037, 0.5142, 0.79], ["O", 0.4453, 0.8414, 0.5421], ["Dy", 0.624, 0.4215, 0.8515], ["O", 0.4055, 0.8577, 0.7834], ["O", 0.8837, 0.894, 0.991], ["Dy", 0.3513, 0.3307, 0.5779], ["O", 0.9297, 0.9584, 0.6076], ["O", 0.9978, 0.4149, 0.4556], ["In", 0.5211, 0.6894, 0.7713], ["O", 0.1946, 0.1859, 0.4518], ["O", 0.2341, 0.5557, 0.9595], ["O", 0.9283, 0.7351, 0.843], ["O", 0.6999, 0.7536, 0.4734], ["In", 0.8555, 0.4022, 0.4972], ["O", 0.2589, 0.6351, 0.8803], ["O", 0.9642, 0.4649, 0.8703], ["O", 0.2518, 0.1166, 0.8196], ["In", 0.6719, 0.1866, 0.5705], ["Dy", 0.3531, 0.0374, 0.5347], ["In", 0.2856, 0.4622, 0.9052], ["Dy", 0.8449, 0.9309, 0.7449], ["In", 0.0954, 0.186, 0.5058], ["O", 0.7081, 0.3711, 0.7133], ["Dy", 0.3121, 0.0472, 0.672], ["O", 0.9633, 0.2882, 0.5361], ["O", 0.7396, 0.3625, 0.5742], ["O", 0.937, 0.0342, 0.8709], ["In", 0.2953, 0.3076, 0.8294], ["In", 0.796, 0.63, 0.5232], ["O", 0.357, 0.6691, 0.619], ["Dy", 0.4262, 0.0699, 0.7767], ["O", 0.4096, 0.8598, 0.889], ["O", 0.5072, 0.1156, 0.7064], ["O", 0.6907, 0.1532, 0.6363], ["O", 0.4854, 0.1681, 0.5638], ["Dy", 0.0403, 0.5645, 0.814], ["O", 0.3781, 0.3802, 0.9828], ["O", 0.5615, 0.2349, 0.9592], ["O", 0.1116, 0.0032, 0.544], ["Dy", 0.4418, 0.586, 0.6715], ["O", 0.4992, 0.0826, 0.8437], ["In", 0.1224, 0.938, 0.6073]]}, "definitions": "The barrier for holes is the channel's valence edge less the insulator's, and that for electrons is the insulator's conduction edge less the channel's. By our own rule, the glass's valence edge passes over one filled level for every 20 anions, which in oxides usually puts it 0.2 to 0.7 eV under the highest, and with nitrogen can put it further. Its conduction edge passes over up to as many empty levels that are spread over fewer than ten atoms.", "run_times": ["r²SCAN and HSE06 on the channel's crystal in our DFT code (8 atoms): 26 s on 16 vCPUs (Intel Xeon).", "melt, quench and vibrations of the glass with PET-MAD, 6 runs (105 atoms): 1,313 to 1,738 s each on 4 vCPUs (AMD EPYC, Intel Xeon).", "r²SCAN relaxation of the glass in our DFT code, 6 runs (105 atoms): 130 to 475 s each on 16 vCPUs (AMD EPYC, Intel Xeon).", "levels of the glass in our DFT code, once with HSE06 and twice with dielectric-dependent PBE0, 6 runs (105 atoms): 298 to 578 s each on 16 vCPUs (AMD EPYC, Intel Xeon).", "melt and quench of the insulator on the channel with PET-MAD, 10 runs (219 atoms): 497 to 1,605 s each on 16 vCPUs (AMD EPYC, Intel Xeon).", "r²SCAN relaxation of the stack in our DFT code, 10 runs (219 atoms): 129 to 416 s each on 16 vCPUs (AMD EPYC, Intel Xeon)."]}